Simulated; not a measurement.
{"material": "amorphous Hf₃₇La₃₁Al₂₅Ta₇ oxide", "nominal_atomic_percent": {"Al": 9.07, "Hf": 13.43, "La": 11.25, "O": 63.7, "Ta": 2.54}, "how_its_cells_were_made": "The learned potential PET-MAD-S 1.6 cooled 6 melts of about 99 atoms (starting temperature 4300 to 4500 K) at 94 to 99 K/ps, with its pressure corrected to DFT's, to 45% of their starting temperature, and then to 300 K in a few ps. VASP, in r²SCAN+rVV10 without spin, then relaxed each glass's atoms and volume at 0 K. Springs kept the hot anions from pairing. So fast a quench leaves more disorder than a real glass has, and the composition may really crystallise or unmix.", "cell": "Number 3 of 6. One cell's values scatter about the glass's.", "atoms_in_the_cell": {"Al": 9, "Hf": 14, "La": 11, "O": 63, "Ta": 2}, "structure": {"method": "A learned potential's quench, last relaxed in r²SCAN+rVV10 by our DFT code.", "cubic_cell_side_angstrom": 10.935, "positions_angstrom": {"Al": [[9.54, 0.38, 10.58], [9.73, 5.17, 7.55], [0.23, 2.27, 8.42], [5.94, 7.06, 8.33], [3.21, 1.14, 2.27], [4.0, 7.73, 6.32], [4.03, 10.41, 4.62], [1.98, 4.38, 8.59], [3.83, 8.83, 1.67]], "Hf": [[0.78, 5.4, 3.14], [2.55, 10.41, 7.17], [4.52, 1.74, 8.28], [10.87, 8.56, 1.24], [1.77, 8.6, 3.97], [7.22, 6.08, 5.55], [1.07, 6.28, 6.08], [7.34, 5.17, 10.49], [9.29, 8.38, 4.13], [5.63, 2.5, 0.61], [10.72, 1.72, 2.53], [2.74, 3.45, 0.34], [4.5, 4.8, 6.85], [3.88, 6.55, 10.6]], "La": [[8.26, 4.08, 2.92], [1.94, 2.44, 5.54], [2.29, 10.59, 10.49], [10.66, 5.34, 10.78], [6.93, 10.01, 6.35], [10.05, 8.86, 8.62], [6.02, 9.9, 10.01], [5.61, 2.27, 4.8], [7.42, 0.14, 2.49], [4.34, 5.3, 3.06], [7.87, 2.54, 8.06]], "O": [[0.01, 7.55, 10.43], [8.76, 5.03, 9.01], [7.99, 6.81, 3.49], [6.57, 2.53, 2.42], [5.78, 10.84, 4.36], [4.42, 9.44, 6.23], [10.93, 7.25, 4.62], [2.45, 5.29, 7.1], [10.61, 6.56, 1.96], [9.85, 1.65, 9.41], [4.99, 6.56, 5.42], [2.05, 4.65, 1.82], [2.32, 6.51, 3.85], [1.89, 8.7, 1.71], [0.03, 9.38, 3.27], [6.61, 5.67, 1.59], [6.73, 8.56, 8.19], [8.08, 7.92, 5.76], [10.61, 6.68, 7.45], [3.98, 2.7, 1.92], [6.44, 5.67, 7.4], [9.64, 10.38, 6.7], [8.73, 4.36, 0.69], [6.1, 8.78, 1.52], [1.32, 9.56, 8.43], [8.74, 4.92, 6.14], [4.43, 4.6, 0.31], [3.81, 8.63, 10.67], [8.59, 10.24, 4.42], [4.23, 6.99, 7.94], [3.97, 1.91, 10.38], [10.66, 3.66, 2.53], [6.32, 0.81, 8.37], [0.23, 4.14, 8.02], [0.74, 4.58, 5.0], [8.24, 7.07, 0.05], [2.17, 10.25, 5.16], [5.69, 3.13, 7.07], [9.36, 1.02, 1.26], [6.58, 3.38, 9.99], [3.84, 3.92, 5.15], [7.71, 1.39, 5.99], [6.44, 0.75, 0.45], [8.83, 8.78, 2.07], [3.46, 1.11, 3.96], [10.15, 2.16, 6.8], [2.28, 7.89, 6.04], [3.88, 1.15, 6.46], [3.85, 10.73, 8.73], [1.63, 1.56, 1.54], [3.81, 10.67, 1.43], [10.9, 10.2, 10.93], [8.93, 1.84, 3.71], [3.75, 9.02, 3.5], [3.58, 3.61, 8.32], [5.82, 6.57, 10.0], [0.29, 1.18, 4.41], [6.47, 4.59, 4.41], [1.36, 3.01, 9.82], [1.57, 1.31, 7.67], [2.23, 5.43, 10.03], [4.0, 6.99, 1.59], [8.44, 10.15, 9.89]], "Ta": [[9.54, 0.91, 5.49], [7.4, 7.43, 1.66]]}}, "density": {"method": "The volume that VASP's r²SCAN+rVV10 gave after the learned potential's quench.", "known_error": "It was 4% from the measured density (root mean square) in 45 oxide glasses and dense films.", "g_per_cm3": 7.16}, "thermal_conductivity": {"method": "Calculated by the harmonic theory of Allen and Feldman, in r²SCAN+rVV10 without spin, by our plane-wave PAW DFT code. That relaxed the cell's atoms again at its volume, to 0.003 eV/Å, and found its force constants by perturbation theory, at 500 eV and Γ. They were interpolated to 4×4×4 wavevectors, with the long-ranged forces of the Born charges. A mode's diffusivity sums its couplings to the others by the heat flux, and we gave that sum's delta function a Gaussian's standard deviation of 1.1 meV, which is four spacings of the lower half of the modes. The modes have Bose–Einstein statistics, and the structure is frozen at every temperature. Anharmonicity, the long free paths of sound waves, any electrons' heat and a film's interfaces are left out.", "known_error": "It usually reads low, and it failed its check on films. For about 55 bulk oxide glasses at room temperature, it gave a median 0.8 of the measured value, and 0.65 to 1.1 for eight in ten. About a quarter of those were measured as diffusivities, which we multiplied by our own heat capacities. For 19 oxide and nitride films the median was 0.8 too, but that range was 0.5 to 1.6, and it predicted the changes between one laboratory's films no better than assuming none. In–Zn and In–Ga–Zn oxides read 0.45 to 0.75, and no oxide of Hf or Zr could be checked. Other temperatures are nearly unchecked, and the cold values can be much lower still, as Si₃N₄'s was at 100 K.", "at_300_k_w_per_m_k": 0.765, "along_x_y_and_z_at_300_k_w_per_m_k": [0.793, 0.738, 0.764], "by_temperature_w_per_m_k": {"100 K": 0.374, "150 K": 0.517, "200 K": 0.627, "250 K": 0.708, "300 K": 0.765, "400 K": 0.837, "500 K": 0.878, "600 K": 0.902}}, "dielectric_response": {"method": "Perturbation theory in r²SCAN+rVV10 by our DFT code, on a shifted 2×2×2 mesh, with the ions' part from the harmonic modes at Γ. One soft mode can dominate that part in a cell.", "known_error": "These weren't themselves checked against measurements. In 356 oxide cells both constants were a median 2% above those of a method in VASP, whose static constant erred by about 25% against measured oxides. That one was 1.6 to 1.8 times too high for five of nine films with much La or Zr, and only 0.4 to 0.6 of the four highest measured constants, those of Nb₂O₅, SrTa₂O₆, LaLuO₃ and a bismuth borate.", "electronic_dielectric_constant": 3.99, "static_dielectric_constant": 18.7, "mean_born_charges_e": {"Al": 2.91, "Hf": 4.67, "La": 4.21, "O": -2.35, "Ta": 5.15}}, "run_times": ["r²SCAN+rVV10 relaxation, perturbation theory with a field and Allen–Feldman sums in our DFT code (99 atoms): 612 s on 16 vCPUs (AMD EPYC)."]}